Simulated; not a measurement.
{"formula": "ZnAl2", "space_group": "Pnma", "property": "plasma frequency and Fermi velocity", "method": {"name": "r²SCAN", "program": "The DFT code and BoltzTraP2 26.3.1", "known_error": "In our tests on 28 metals, its plasma frequencies missed the measured ones by 13% in the median and were mostly too high, most of all in the magnets Fe and FeSn, at 1.7 and 2.6 times the measured."}, "notes": ["BoltzTraP2 interpolated the bands from 8944 irreducible k-points. The sums over the Fermi surface are at 300 K, without spin–orbit coupling. The plasma frequency is Drude's, unscreened. All electrons are taken to have one mean free path λ, which isn't calculated. Correlations that make electrons heavier are left out."], "caution": "The crystal's structure or ground state is in some doubt; see the notes after the results.", "structure": {"cell": {"a": 5.606, "b": 3.972, "c": 8.395}, "sites": [["Zn", "4c", 0.1273, 0.25, 0.0839], ["Al", "4c", 0.121, 0.25, 0.7533], ["Al", "4c", 0.1267, 0.25, 0.4178]], "relaxed_in": "r²SCAN", "starting_structure": "a calculated one from the Alexandria database"}, "values": {"plasma_frequency_eV": 10.64, "rms_fermi_velocity_1e5_m_per_s": 13.9, "resistivity_times_mean_free_path_1e-16_ohm_m2": 6.44, "lowest_plasma_frequency_eV": 10.24, "highest_plasma_frequency_eV": 11.21, "resistivity_times_mean_free_path_along_best_axis_1e-16_ohm_m2": 5.81, "resistivity_times_mean_free_path_along_worst_axis_1e-16_ohm_m2": 6.83}, "ground_state": {"method": "r²SCAN", "program": "dft", "energy_above_hull_meV_per_atom": 43, "magnetic_order": "none"}, "notes_on_the_results": {"notes": ["The plasma frequency is 11.21 eV along b, 10.45 along a and 10.24 along c, with a root mean square of 10.64. On their own k-mesh, these sums have 0.35 states per eV and atom at the Fermi level.", "The resistivity times λ is 5.81 × 10⁻¹⁶ Ω m² along b, 6.78 along a and 6.83 along c, with a harmonic mean of 6.44.", "The remaining notes are on the crystal's structure and ground state.", "Another structure of this formula, one from the Materials Project in space group P-3m1, lies 17 meV per atom below the crystal."]}, "run_times": {"this_property": ["r²SCAN single point with band energies, 23 runs (12 atoms, 240 k-points): from 6 s (bands at 195 k-points) to 26 s (bands at 993 k-points) on 16 vCPUs (Intel Xeon), summing to 6.5 min.", "BoltzTraP2, band interpolation and Boltzmann transport, 4 runs (12 atoms): from 16 s (10 bands, 84 irreducible k-points) to 22 s (11 bands, 486 irreducible k-points) on 4 vCPUs (AMD EPYC), summing to 80 s.", "BoltzTraP2, band interpolation and Boltzmann transport, 2 runs (12 atoms, 12 bands): 52 s (3,372 irreducible k-points) and 4.7 min (8,944 irreducible k-points) on 32 vCPUs (Intel Xeon).", "Together these used 4.8 vCPU-hours."]}}